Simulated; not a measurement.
{"formula": "BiTaO4", "space_group": "Pnna", "property": "the electronic and static permittivities, Born charges and optical vibrations at Γ", "method": {"name": "the dielectric response, starting from the crystal as relaxed in PBE0", "program": "our DFT code", "run_in": "PBE0", "by_quantity": ["birefringence: PBE0, of the electrons alone, at long wavelengths; in size", "refractive index: PBE0, of the electrons alone, at long wavelengths"], "in_general": "Perturbation theory gives the electronic permittivity and, except in most magnets, the Born charges. Where it can't take the ground state's functional, another stands in. Harmonic vibrations give the ions' part. Against measurements, r²SCAN's electronic permittivity was typically 5% off (HSE06's 2%), at worst 31% high or 66% low, and the top frequency 3%. Across 120 crystals, r²SCAN's static permittivity was typically 4% off below 20, and 21% above. Our DFT code gives the electrons' response and force constants. A repeat uses VASP. Our own scripts take slopes where runs give only forces or Berry phases, impose symmetry and sum rules, find the modes, and apply Gonze and Lee's formulas.", "caveats": ["Our DFT code calculated the response to a field and the vibrations at Γ by perturbation theory in PBE0, for the relaxed crystal. The force constants come from a coarser k-mesh than usual, and are corrected by the change that r²SCAN shows between the two. The field's k-mesh was a little too coarse. So the response is corrected by two thirds of the change that r²SCAN shows from that mesh to a converged one, since HSE06's electronic permittivity changed by about that share in our tests."]}, "values": {"electronic_permittivity": 4.92, "static_permittivity": 49.0, "refractive_index": 2.219, "birefringence": 0.048, "lowest_optical_vibration_at_Γ_in_cm⁻¹": 38, "highest_vibration_at_Γ_without_the_longitudinal_shift_in_cm⁻¹": 917, "highest_vibration_at_Γ_with_the_longitudinal_shift_in_cm⁻¹": 917}, "structure": {"cell": {"a": 5.658, "b": 11.808, "c": 4.987}, "sites": [["Bi", "4c", 0.25, 0, 0.2165], ["Ta", "4d", 0.6342, 0.25, 0.25], ["O", "8e", 0.0843, 0.0974, 0.9113], ["O", "8e", 0.1466, 0.6969, 0.0064]], "relaxed_in": "PBE0", "starting_structure": "a measured one from the Crystallography Open Database"}, "notes_on_the_results": {"notes": ["Our DFT code calculated the response to a field and the vibrations at Γ by perturbation theory in PBE0, for the relaxed crystal. The force constants come from a coarser k-mesh than usual, and are corrected by the change that r²SCAN shows between the two. The field's k-mesh was a little too coarse. So the response is corrected by two thirds of the change that r²SCAN shows from that mesh to a converged one, since HSE06's electronic permittivity changed by about that share in our tests. Uncorrected, its mean is 4.80.", "Electronic permittivity ε∞, with the ions held: 4.96 along a, 5.01 along b and 4.80 along c, with a mean of 4.92. Well below the gap and above the vibrations, the mean gives a refractive index of 2.219, and the birefringence is 0.048.", "Born charges in e, as means over directions: Bi +4.35 (principal values +3.81, +4.20 and +5.05), Ta +7.43, O1 −2.86 (principal values −4.58, −2.91 and −1.08), O2 −3.03 (principal values −5.50, −2.24 and −1.36).", "Static permittivity, with the ions free and the cell held: 28.0 along a, 90.0 along b and 29.1 along c, with a mean of 49.0. Of the 44.1 that the ions add to the mean, 13.9 comes from the vibration at 101 cm⁻¹ (kinetic energy 47% O, 33% Bi and 20% Ta) and 8.79 from that at 38 cm⁻¹ (75% Bi and 24% O). The polar vibrations' mean frequency, weighted by what each adds and taken over inverse squares, is 73 cm⁻¹.", "Optical vibrations at Γ, without the longitudinal shift, run from 38 to 917 cm⁻¹, and number 69. The lowest one's kinetic energy is 75% Bi and 24% O, and the highest one's 99% O. With the field that a long polar wave brings, the polar vibrations reach 780 cm⁻¹ at most, so the highest frequency is still the 917 of one that isn't polar."]}, "run_times": {"this_calculation": ["Our DFT code, PBE0 DFPT Γ-point phonons with their ground state (24 atoms, 18 k-points): 25 min on 16 vCPUs (AMD EPYC).", "Our DFT code, r²SCAN DFPT Γ-point phonons with their ground state, 2 runs (24 atoms): 4.8 min (18 k-points) and 5.8 min (24 k-points) on 16 vCPUs.", "Our DFT code, PBE0 single point (24 atoms, 8 k-points): 35 s on 16 vCPUs (Intel Xeon).", "Our DFT code, PBE0 DFPT permittivity and Born charges with their ground state (24 atoms, 8 k-points): 4.8 min on 16 vCPUs (AMD EPYC).", "Our DFT code, r²SCAN DFPT permittivity and Born charges with their ground state (24 atoms, 8 k-points): 3.0 min on 4 vCPUs (Intel Xeon).", "Our DFT code, r²SCAN DFPT permittivity and Born charges with their ground state (24 atoms, 24 k-points, 6×6×6 k-mesh for the field's response in a reduced basis): 2.1 min on 16 vCPUs (AMD EPYC).", "Together these used 12 vCPU-hours."]}}